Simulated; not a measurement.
{"formula": "FeNiSb4", "space_group": "P2/m", "property": "altermagnetism and spin splitting", "method": {"name": "r²SCAN", "program": "dft", "known_error": "Its classing of a given order agreed with a second analysis for all 137 antiferromagnets in our tests, so it is as sure as the calculated order and structure."}, "notes": ["The values leave out spin–orbit coupling.", "The remaining notes are on the crystal's structure and ground state.", "r²SCAN puts the magnetic metals Cr, Fe and Co too low in energy beside many of their compounds, so one that has been made can seem unstable, most of all where that element is among its competing phases.", "r²SCAN can give a metal moments that are too large, or that the real one lacks, and can choose the wrong order."], "values": {"is_altermagnet": false, "largest_spin_moment_within_a_sphere_μB": 1.44}, "structure": {"cell": {"a": 5.536, "b": 3.51, "c": 6.425, "beta": 90.32}, "sites": [["Fe", "1a", 0, 0, 0], ["Ni", "1h", 0.5, 0.5, 0.5], ["Sb", "2m", 0.2002, 0, 0.3573], ["Sb", "2n", 0.2979, 0.5, 0.859]], "relaxed_in": "r²SCAN", "starting_structure": "a calculated one from the Materials Project"}, "ground_state": {"method": "r²SCAN", "program": "dft", "energy_above_hull_meV_per_atom": 41, "magnetic_order": "antiferromagnetic"}, "notes_on_the_results": {"notes": ["In the calculated order, spins are parallel out to 5.54 Å, and opposed in all of the Fe–Fe pairs at 6.43 Å and in none at 6.55 Å. The real crystal's pattern can be another.", "It isn't an altermagnet, since a translation takes one spin's atoms to the other's, which makes the two spins' bands the same at every k-point. None of the orders that were searched is one."]}}